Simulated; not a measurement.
{"formula": "Hf2BiAs", "space_group": "R3m", "property": "optical response and colour of a metal", "method": {"name": "r²SCAN", "program": "dft", "known_error": "In our tests on 21 metals, its reflectance near 633 nm missed the measured one by 4 percentage points in the median, but by 19 to 28 in copper, TiN and AuAl₂, and in an earlier test by 38 in VN."}, "notes": ["The spectrum is that of independent particles, without local fields or spin–orbit coupling. The free electrons' damping isn't calculated, but taken as 0.1 eV. The transitions between bands are smeared by 0.1 eV, and their lifetimes, which would smooth peaks and dips, are left out.", "A reflectance is a flat surface's at normal incidence, and the colour is that of its mirror reflection in daylight. They and ε are means over polarisations. The film is free-standing and has that mean ε, and the sunlight is AM1.5G. The sphere is far smaller than the wavelength, and a value for a range is a mean over photon energy."], "caution": "Some of these results are doubtful; see the notes after them.", "values": {"unscreened_plasma_energy_of_free_electrons_eV": null, "polarisation_of_plasmon_and_onset": "none, as they are those of the mean ε", "lowest_plasmon_eV": null, "interband_onset_eV": null, "reflectance_percent": {"450 nm": 48, "550 nm": 51, "633 nm": 50, "650 nm": 50}, "permittivity_at_633_nm": {"ε1": 7.3, "ε2": 21}, "interband_ε2": {"0.5 eV": 51, "0.75 eV": 55, "1 eV": 37, "1.25 eV": 28, "1.5 eV": 24, "2 eV": 21, "3 eV": 15, "5 eV": 11}, "colour_CIELAB": {"L*": 77, "a*": -3, "b*": 3, "C*": 4}, "sunlight_absorbed_by_an_opaque_piece_percent": 47, "daylight_through_a_10_nm_film_percent": 21, "width_of_hyperbolic_range_eV": 0.0, "absorption_of_a_small_sphere_in_water_um2_per_um3": {"400 to 700 nm": 13, "700 to 1350 nm": 4.7}, "mean_interband_ε2_from_800_to_2500_nm": 39}, "structure": {"cell": {"a": 3.885, "c": 20.594}, "sites": [["Hf", "3a", 0, 0, 0], ["Hf", "3a", 0, 0, 0.1946], ["Bi", "3a", 0, 0, 0.4298], ["As", "3a", 0, 0, 0.5991]], "relaxed_in": "r²SCAN", "starting_structure": "a calculated one from the Alexandria database"}, "ground_state": {"method": "r²SCAN", "program": "dft", "energy_above_hull_meV_per_atom": 51, "magnetic_order": "none"}, "notes_on_the_results": {"notes": ["In this method it is a semimetal, whose few free carriers depend on how the Fermi level is smeared. Their plasma energy comes out about 1.2 eV (1.3 across c and 0.9 along c), which is too rough to count as a value, and the plasmon gets none either.", "Up to 8 eV, the mean ε₂ of the transitions between bands has a local peak of 62 at 0.6 eV. It is already over 1 at 0.3 eV, the lowest energy that is looked at, so no onset is given.", "At 633 nm, depending on the polarisation, it reflects 48% across c and 55% along c, a contrast of 7 points.", "The absorption of a small sphere of it in water has no strong, clear peak between 0.5 and 5 eV, but rises to 47 μm² per μm³ by 5 eV. The sphere's plasmon needs ε₁ near −3.5 and a small ε₂.", "From 4.06 eV to 4.74 eV, ε₁ is negative for one polarisation and positive for another, and that is the widest of several such stretches. But to count as hyperbolic it has to be larger in size than ε₂ in both, and no such range is 0.05 eV wide. Within that stretch it comes nearest at 4.28 eV, where ε is 1.9 + 12i across c and −2.7 + 14i along c.", "The remaining notes are on the crystal's structure and ground state.", "The crystal lies 51 meV per atom above another structure of this formula, one from OQMD in space group P6_3/mmc."]}, "run_times": {"this_property": ["r²SCAN single point with independent-particle optics (4 atoms, 864 k-points, 78 bands, k·p interpolation between the k-points): 83 s on 4 vCPUs (Intel Xeon)."]}}